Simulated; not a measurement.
{"formula": "BaV10O15", "space_group": "Cmce", "property": "magnetic ground state among collinear orders", "method": {"name": "r²SCAN+U (U = 1 eV on V)", "program": "dft", "known_error": "On oxides and halides with a U in our tests, it told rightly whether a magnet has a net moment or is an antiferromagnet in 158 of 184, missed measured ordered moments by 0.3 μB on average, and gave an order to 10 of 11 that really have none."}, "notes": ["The moments are spins alone, and a site's is that within a sphere whose radius is about 0.4 of its atom's shortest bond.", "A label such as V1 counts that element's sites, in the structure's order.", "In our tests on oxides, the gap in r²SCAN with a U missed measured ones by 0.5 eV on average, and was about as often too wide as too narrow."], "caution": "Some of these results are doubtful; see the notes after them.", "structure": {"cell": {"a": 11.58, "b": 10.173, "c": 9.549}, "sites": [["Ba", "4a", 0, 0, 0], ["V", "8f", 0, 0.1772, 0.3686], ["V", "16g", 0.1248, 0.0862, 0.6416], ["V", "16g", 0.2442, 0.166, 0.1187], ["O", "4b", 0.5, 0, 0], ["O", "8d", 0.26, 0, 0], ["O", "8e", 0.25, 0.3223, 0.25], ["O", "8f", 0, 0.1574, 0.7541], ["O", "16g", 0.123, 0.2381, 0.5032], ["O", "16g", 0.1257, 0.0865, 0.2578]], "relaxed_in": "r²SCAN+U (U = 1 eV on V)", "starting_structure": "a measured one from the Crystallography Open Database"}, "values": {"magnetic_order": "antiferromagnetic", "kind_of_order_is_decided_in_this_method": false, "net_moment_μB_per_formula_unit": 0.0, "site_moments_μB": {"V1": [1.56, -1.56], "V2": [1.49, -1.49], "V3": [1.73, -1.73], "O3": [0.03, -0.03]}, "list_of_orders": [{"order": "the ground state's order (spins opposed in all of the V2–V2 pairs at 2.91 Å, all of the V3–V3 pairs at 2.92 Å, all of the V2–V3 pairs at 3.76 Å, half of the V1–V3 pairs at 4.05 Å, all of the V2–V2 pairs at 4.37 Å, all of the V1–V1 pairs at 4.47 Å and none at 4.98 Å)", "energy_meV_per_magnetic_atom": -42}, {"order": "spins opposed in all of the V2–V2 pairs at 2.91 Å, all of the V3–V3 pairs at 2.92 Å, all of the V2–V3 pairs at 3.76 Å, half of the V1–V3 pairs at 4.05 Å, all of the V2–V2 pairs at 4.37 Å, none of the V1–V1 pairs at 4.47 Å and all at 4.98 Å", "energy_meV_per_magnetic_atom": -42}, {"order": "spins opposed in all of the V2–V2 pairs at 2.91 Å, all of the V3–V3 pairs at 2.92 Å, all of the V2–V3 pairs at 3.76 Å, half of the V1–V3 pairs at 4.05 Å, all of the V2–V2 pairs at 4.37 Å, all of the V1–V1 pairs at 4.47 Å and all at 4.98 Å", "energy_meV_per_magnetic_atom": -42}, {"order": "spins opposed in none of the V2–V2 pairs at 2.91 Å, all of the V3–V3 pairs at 2.92 Å, all of the V2–V3 pairs at 3.76 Å, all of the V1–V3 pairs at 4.05 Å, all of the V2–V2 pairs at 4.37 Å, all of the V1–V1 pairs at 4.47 Å and all at 4.98 Å", "energy_meV_per_magnetic_atom": -34}, {"order": "parallel spins", "energy_meV_per_magnetic_atom": 0}]}, "ground_state": {"method": "r²SCAN+U", "program": "dft", "energy_above_hull_meV_per_atom": 0}, "notes_on_the_results": {"notes": ["By their coarse meshes of k-points, the list's energies can be several meV off.", "The magnetic order is undecided, since the lowest states are too close to rank with confidence. One of them has a net moment of 4.0 μB per formula unit, and the values are for another. Spins are parallel out to 2.51 Å, and opposed in all of the V3–V3 pairs at 2.84 Å and in all of the V2–V3 pairs at 2.88 Å. The pairs that O bridges at over 140° are V–O–V at 4.03 Å (169°), half opposed; V–O–V at 4.07 Å (170°), all parallel; and V–O–V at 4.33 Å (180°) and 4.39 Å (180°), all opposed.", "This is the lowest state found from 80 collinear starts. The list's distances and energies, per V, are from rougher runs with fewer k-points, on the structure relaxed from parallel spins. With the two compared states relaxed and with the full k-points, this state lies 58 meV per V below parallel spins. The list leaves out further states, from −42 up.", "In its magnetic order, a distortion strains the crystal by up to 0.3% and shifts atoms by up to 0.01 Å, which is averaged out in the structure that is given.", "The electrons with a U may settle in several states, and this is the lowest that a search found in this cell."]}}